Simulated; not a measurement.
{"formula": "RbKNaBP2", "space_group": "C2/m", "property": "band gap", "method": {"name": "HSE06, without phonons or spin–orbit coupling, but for the values that name the coupling", "program": "dft", "known_error": "In our tests on 150 semiconductors to which it gave 1 to 4 eV, HSE06 missed the measured gap by 0.3 eV on average, and was up to about 1 eV too narrow in ionic ones."}, "notes": ["Coordinates of k are in the reciprocal axes of the conventional cell."], "values": {"band_gap_eV": 2.59, "gap_type": "indirect", "valence_top_at": "zone-boundary point k = (1, 0, 0)", "conduction_bottom_at": "zone-boundary point k = (0.5, 0.5, 0)", "least_direct_gap_eV": 2.76, "least_direct_gap_at": "Γ", "band_gap_with_spin_orbit_eV": 2.59}, "structure": {"cell": {"a": 12.359, "b": 5.107, "c": 11.947, "beta": 119.1}, "sites": [["Rb", "4i", 0.1635, 0, 0.6818], ["K", "4i", 0.4167, 0, 0.0927], ["Na", "4i", 0.1649, 0, 0.3671], ["B", "2a", 0, 0, 0], ["B", "2d", 0, 0.5, 0.5], ["P", "4i", 0.1571, 0, 0.1218], ["P", "4i", 0.4185, 0, 0.5877]], "relaxed_in": "r²SCAN+rVV10", "starting_structure": "a calculated one from the Open Quantum Materials Database"}, "ground_state": {"method": "r²SCAN+rVV10", "program": "dft", "energy_above_hull_meV_per_atom": 0, "band_gap_eV": 2.16, "magnetic_order": "none"}, "notes_on_the_results": {"notes": ["Spin–orbit coupling doesn't change the gap in r²SCAN on this structure, and so is taken not to change HSE06's."]}, "run_times": {"this_property": ["HSE06 single point with band energies (12 atoms, 30 k-points, bands at 6 k-points): 25 s on 16 vCPUs (AMD EPYC).", "r²SCAN single point, 2 runs (12 atoms): 10 s (30 k-points) and 10 s (144 k-points) on 4 vCPUs.", "r²SCAN single point with band energies (12 atoms, 30 k-points, bands at 52 k-points): 7 s on 16 vCPUs (Intel Xeon).", "r²SCAN single point with band energies, 2 runs (12 atoms, 30 k-points): 4 s (bands at 10 k-points) and 6 s (bands at 35 k-points) on 4 vCPUs (AMD EPYC).", "r²SCAN+SOC single point with band energies (12 atoms, 30 k-points, with a search for the band edges over many further k-points): 13 s on 16 vCPUs (Intel Xeon).", "Together these used 14 vCPU-minutes.", "Of these, the runs added for a study of the band edges with spin–orbit coupling (methods run: r²SCAN, r²SCAN+SOC) used 7.3 vCPU-minutes.", "A calculation may also rest on runs that weren't added for it."]}}